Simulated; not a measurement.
{"formula": "Ti3Ga5", "space_group": "Cmcm", "property": "electric field gradients and quadrupole couplings", "method": {"name": "r²SCAN", "program": "dft", "known_error": "In our tests on 74 crystals, 83 quadrupole couplings of various elements lay typically 10% from the measured ones, and within 25% four times in five, though small ones can be far off."}, "notes": ["The gradients are for atoms at rest. Vzz is the tensor's principal value of largest size. A coupling is the size of eQVzz/h, for the isotope's tabulated quadrupole moment Q (Stone, IAEA, INDC(NDS)-0833, 2021). A site's number counts its element's sites in the structure's order."], "caution": "Some of these results are doubtful; see the notes after them.", "values": {"sites": {"Ti1": {"Vzz_1e21_V_per_m2": -0.38, "asymmetry": 0.91, "isotope": "49Ti", "quadrupole_coupling_size_MHz": 2.25, "highest_NQR_line_MHz": 0.439}, "Ti2": {"Vzz_1e21_V_per_m2": -1.09, "asymmetry": 0.91, "isotope": "49Ti", "quadrupole_coupling_size_MHz": 6.53, "highest_NQR_line_MHz": 1.27}, "Ga1": {"Vzz_1e21_V_per_m2": -1.82, "asymmetry": 0.44, "Vzz_axis": "along c", "isotope": "69Ga", "quadrupole_coupling_size_MHz": 7.53, "highest_NQR_line_MHz": 3.89}, "Ga2": {"Vzz_1e21_V_per_m2": 4.03, "asymmetry": 0.32, "Vzz_axis": "towards a neighbouring Ga", "isotope": "69Ga", "quadrupole_coupling_size_MHz": 16.7, "highest_NQR_line_MHz": 8.47}, "Ga3": {"Vzz_1e21_V_per_m2": 4.94, "asymmetry": 0.08, "Vzz_axis": "towards a neighbouring Ga", "isotope": "69Ga", "quadrupole_coupling_size_MHz": 20.4, "highest_NQR_line_MHz": 10.2}}}, "structure": {"cell": {"a": 8.402, "b": 6.779, "c": 8.713}, "sites": [["Ti", "4c", 0, 0.1245, 0.25], ["Ti", "8e", 0.2921, 0, 0], ["Ga", "4c", 0, 0.503, 0.25], ["Ga", "8f", 0, 0.1879, 0.5445], ["Ga", "8g", 0.2161, 0.7888, 0.25]], "relaxed_in": "r²SCAN", "starting_structure": "a guess, made by putting other elements into another crystal's structure, and relaxing or resizing it with learned potentials"}, "ground_state": {"method": "r²SCAN", "program": "dft", "energy_above_hull_meV_per_atom": 44, "magnetic_order": "none"}, "notes_on_the_results": {"notes": ["By Löwdin's projections, Ga1's p orbital along the axis of Vzz holds 0.82 electrons, and the two across it 0.73 each on average; Ga2's p orbital along the axis of Vzz holds 0.72 electrons, and the two across it 0.84 each on average; Ga3's p orbital along the axis of Vzz holds 0.70 electrons, and the two across it 0.84 each on average. These counts move charge from anions to cations, so they compare only between sites with like neighbours, and to about 0.03 electron. In our tests an imbalance of under 0.2 electron followed the gradient poorly.", "At Ti1 and Ti2, a coarser mesh of k-points may change the gradient by up to a quarter, or by 0.04 × 10²¹ V/m² where it is small.", "Where the asymmetry is near 1, Vzz's sign and axis say little.", "The remaining notes are on the crystal's structure and ground state.", "Another structure of this formula, one built by analogy with a form of Ti₃Al₅, in space group Pmmm, lies 25 meV per atom below the crystal."]}, "run_times": {"this_property": ["r²SCAN single point with electric field gradients, 2 runs (16 atoms): 13 s (400 k-points) and 31 s (768 k-points) on 16 vCPUs (Intel Xeon).", "r²SCAN single point (16 atoms, 400 k-points): 32 s on 16 vCPUs (Intel Xeon).", "Together these used 20 vCPU-minutes."]}}